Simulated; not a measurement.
{"formula": "Sr4RhGe", "space_group": "C2/c", "property": "relaxed structure and formation energy", "method": {"name": "r²SCAN", "program": "dft", "known_error": "On alloys and other crystals with few anions or none in our tests, it missed measured formation enthalpies by 0.05 eV per atom and volumes by 1.5% on average. Its competing phases and elements may have used any of our builds. Put on one zero, their energies agreed within 0.13 meV per atom in nine of ten, but about one magnetic run in fifty ended in another state."}, "notes": ["In our tests the cohesive energies of 22 transition metals missed by 0.4 eV per atom on average, and a compound carries its elements' errors in proportion.", "The states at the Fermi level are averaged over about 0.1 eV.", "A label such as Sr1 counts that element's sites, in the structure's order.", "The formation energy is relative to fcc Sr (ferromagnetic in r²SCAN, unlike the real metal; the moments lower that metal by about 8 meV per Sr atom), fcc Rh and diamond Ge.", "Our list of phases has no other structure of this formula, so none was compared."], "values": {"formation_energy_eV_per_atom": -0.383, "energy_above_hull_meV_per_atom": null, "cohesive_energy_eV_per_atom": 3.13, "band_gap_eV": 0.0, "states_at_fermi_level_per_eV_per_atom": 0.29, "unenhanced_sommerfeld_coefficient_mJ_per_K2_per_mol_of_atoms": 0.68, "density_g_per_cm3": 4.28, "volume_Å3_per_atom": 34.05, "magnetic_order": "antiferromagnetic", "kind_of_order_is_decided_in_this_method": true, "net_moment_μB_per_formula_unit": 0.0, "dimensions_of_bonding": 3, "is_polar": false, "nearest_neighbours_Å": {"Sr–Rh": 3.07, "Sr–Ge": 3.26}, "neighbours": {"Sr1": "2 Rh at 3.21 Å, 2 Ge at 3.28 and 3.34 Å and 8 Sr at 3.61 to 4.13 Å", "Sr2": "2 Rh at 3.07 and 3.09 Å, 2 Ge at 3.26 and 3.38 Å and 9 Sr at 3.61 to 4.13 Å", "Rh": "8 Sr (2 at 3.07, 2 at 3.09 and 4 at 3.21 Å) and 2 Rh at 3.46 Å", "Ge": "8 Sr at 3.26 to 3.38 Å"}, "lowest_mixture_of_other_formulas": [{"formula": "Sr6Rh", "space_group": "Pnma", "share_of_atoms": 0.389, "formation_energy_eV_per_atom": null, "structure_is_from": "Alexandria"}, {"formula": "Sr2Ge", "space_group": "Pnma", "share_of_atoms": 0.333, "formation_energy_eV_per_atom": -0.649, "structure_is_from": "the Materials Project"}, {"formula": "Sr2Rh2Ge", "space_group": "Fdd2", "share_of_atoms": 0.278, "formation_energy_eV_per_atom": -0.595, "structure_is_by_analogy": true}], "energy_above_that_mixture_meV_per_atom": null}, "structure": {"cell": {"a": 9.809, "b": 14.318, "c": 6.916, "beta": 122.71}, "sites": [["Sr", "8f", 0.1223, 0.1751, 0.0869], ["Sr", "8f", 0.207, 0.4428, 0.2761], ["Rh", "4e", 0, 0.0019, 0.25], ["Ge", "4e", 0, 0.6361, 0.25]], "relaxed_in": "r²SCAN", "before_relaxation": {"source": "a guess, made by putting other elements into a known structure and scaling its cell", "space_group": "C2/c", "cell": {"a": 9.594, "b": 14.557, "c": 6.477, "beta": 114.21}, "sites": [["Sr", "8f", 0.113, 0.1664, 0.0663], ["Sr", "8f", 0.2173, 0.4336, 0.3315], ["Rh", "4e", 0, 0.002, 0.25], ["Ge", "4e", 0, 0.6347, 0.25]]}}, "notes_on_the_results": {"notes": ["DFT reaches this structure both by itself and after a learned potential has taken the relaxation's first steps. No distortion of lower symmetry was looked for, except any that an order of spins or orbitals brings, so the crystal may be unstable against one.", "The hull is built from a list of measured and predicted phases of these elements, in the same method. Most of those were relaxed by a learned potential and then loosely by DFT, which in a few left the potential's cell as it was. Unlike the crystal, the competing phases and elements weren't searched for opposed orders of spins that no one atom holds, which could lower some of them.", "Each spin is spread over several atoms or lies between them. The spin density's absolute value adds up to 0.79 μB per formula unit, and the moments within atomic spheres, without their signs, to 0.10. The state that counts as parallel spins has a net moment of 0.59 μB per formula unit. DFT often gives a metal weak moments that the real one lacks, so this one's may not be real.", "It has no gap, as the valence and conduction bands overlap, by at least 0.54 eV.", "Another opposed order of its spins, which wasn't relaxed, may lie as low, and would have somewhat different moments and bands."]}, "run_times": {"relaxation_and_ground_state": ["The learned potential PET-MAD, first guess at the structure, which DFT may not use (12 atoms): 14 s on 4 vCPUs (AMD EPYC).", "r²SCAN single point, 3 runs (12 atoms): from 15 s (80 k-points, light settings) to 26 s (24 k-points, spin-polarised) on 4 vCPUs (AMD EPYC), summing to 64 s.", "r²SCAN single point, 10 runs: from 12 s (12 atoms, 80 k-points, spin-polarised, light settings) to 58 s (24 atoms, 48 k-points, spin-polarised, light settings) on 16 vCPUs, summing to 5.5 min.", "r²SCAN relaxation, 4 runs (12 atoms): from 12 s (36 k-points, spin-polarised, 2 steps) to 39 s (105 k-points, spin-polarised, 5 steps) on 16 vCPUs (AMD EPYC), summing to 86 s.", "r²SCAN single point, 21 runs (spin-polarised): from 29 s (12 atoms, 36 k-points, light settings) to 86 min (24 atoms, 112 k-points) on 4 vCPUs (Intel Xeon), summing to 2.2 h.", "r²SCAN single point, 5 runs (24 atoms, spin-polarised): from 2.4 min (270 k-points) to 63 min (120 k-points) on 16 vCPUs (Intel Xeon), summing to 87 min.", "r²SCAN single point with band energies, 3 runs (24 atoms, 112 k-points, spin-polarised): from 3.5 min (bands at 108 k-points) to 6.0 min (bands at 20 k-points) on 16 vCPUs (Intel Xeon), summing to 14 min.", "Together these used 38 vCPU-hours."]}}